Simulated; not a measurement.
{"formula": "Sr6Zn2Al", "space_group": "Immm", "property": "orbital make-up of the electronic states", "method": {"name": "r²SCAN, with Löwdin's projections of the states", "program": "our DFT code", "known_error": "In our tests on 61 crystals, our DFT code and VASP agreed within 0.05 eV on a centre and 1 point on a share nine times in ten, but another choice of orbitals often changes a share by 10 to 60% of itself, and typically moves a centre by 0.1 eV, or by 0.3 for an early metal's d and 0.7 for a metal's p."}, "notes": ["Our DFT code projects the states on free atoms' orbitals, made orthogonal by Löwdin's method, and our own script averages over energy, so counts and shares are approximate.", "The remaining notes are on the crystal's structure and ground state.", "r²SCAN can give a metal moments that are too large, or that the real one lacks, and can choose the wrong order."], "values": {"filled_shells": null, "shares_at_the_fermi_level_percent": null}, "structure": {"cell": {"a": 10.647, "b": 11.179, "c": 11.551}, "sites": [["Sr", "8l", 0, 0.318, 0.2494], ["Sr", "8m", 0.1886, 0, 0.164], ["Sr", "8n", 0.2754, 0.3248, 0], ["Zn", "4g", 0, 0.1771, 0], ["Zn", "4i", 0, 0, 0.3901], ["Al", "2b", 0, 0.5, 0.5], ["Al", "2d", 0.5, 0, 0.5]], "relaxed_in": "r²SCAN", "starting_structure": "a calculated one from the Alexandria database"}, "ground_state": {"method": "r²SCAN", "program": "our DFT code", "energy_above_hull_meV_per_atom": 34, "magnetic_order": "ferrimagnetic"}, "notes_on_the_results": {"notes": ["A run for this analysis departs from the ground state's: a moment differs by 0.23 μB. So one of the two isn't converged, or they are in different states. For that reason its figures, which follow, don't count as the crystal's values. Filled states per atom, of the shells that this analysis covers, with their centre, and in brackets their mean energies around the 10% and the 90% mark: Zn 3d, 10.0 electrons at −7.30 eV (−7.53 to −7.17); Al 3p, 3.6 electrons at −0.74 eV (−1.89 to −0.14). Energies are from the Fermi level, and states are counted down to −17 eV. A shell may have gaps between its marks, and a little weight in a distant band can pull either one far out.", "A run for this analysis departs from the ground state's: a moment differs by 0.23 μB. So one of the two isn't converged, or they are in different states. For that reason its figures, which follow, don't count as the crystal's values. States at the Fermi level, per eV and per atom of each element: Sr 4d 0.604, Zn 3d 0.003 and Al 3p 0.849. So the states there are 61% Sr 4d, 14% Al 3p and 24% in other orbitals. The d shell of Sr is wide enough to take in part of its neighbours' states, so its share can be too high. All the states, of both spins, per eV and atom: 0.659 at the Fermi level. Below it they average 1.074 over 0.3 eV and 0.711 over 1.5 eV, and above it 0.872 and 0.835. Averaged over about 0.1 eV, the curve that gives those means has 1.099 at its own Fermi level, so the figures at the Fermi level depend much on how the states are smeared and sampled. Within 1.5 eV of the Fermi level, and averaged over about 0.1 eV, that density is highest (1.23) at +0.50 eV, and stays above half of that from −0.68 to +0.78 eV. It is lowest (0.41) at the lower end of that range."]}, "run_times": {"this_property": ["Our DFT code, r²SCAN single point with density of states, 8 runs (18 atoms, 9×9×9 k-mesh for the density of states, spin-polarised): from 11 min (5×5×5 k-mesh) to 15 min (7×7×7 k-mesh) on 16 vCPUs (AMD EPYC), summing to 1.7 h.", "Of these, the runs added for the analysis of the shells (methods run: r²SCAN) used 14 vCPU-hours.", "Of these, the runs added for the analysis of the Fermi level (methods run: r²SCAN) used 14 vCPU-hours.", "A calculation may also rest on runs that weren't added for it."]}}